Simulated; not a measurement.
{"formula": "Ti13Nb3", "space_group": "Amm2", "property": "relaxed structure and formation energy", "method": {"name": "r²SCAN", "program": "dft", "known_error": "On alloys and other crystals with few anions or none in our tests, it missed measured formation enthalpies by 0.05 eV per atom and volumes by 1.5% on average. Its competing phases and elements may have used any of our builds. Put on one zero, their energies agreed within 0.13 meV per atom in nine of ten, but about one magnetic run in fifty ended in another state."}, "notes": ["The hull is built from a list of measured and predicted phases of these elements, in the same method. Most of those were relaxed by a learned potential and then loosely by DFT, which in a few left the potential's cell as it was.", "In our tests the cohesive energies of 22 transition metals missed by 0.4 eV per atom on average, and a compound carries its elements' errors in proportion.", "The states at the Fermi level are averaged over about 0.1 eV.", "A label such as Ti1 counts that element's sites, in the structure's order.", "The formation energy is relative to ω-Ti (lower in r²SCAN than its usual form) and bcc Nb.", "Our list of phases has no other structure of this formula, so none was compared.", "r²SCAN can give a metal moments that are too large, or that the real one lacks, and can choose the wrong order."], "caution": "Some of these results are doubtful; see the notes after them.", "values": {"formation_energy_eV_per_atom": 0.065, "energy_above_hull_meV_per_atom": 65, "cohesive_energy_eV_per_atom": 4.95, "band_gap_eV": 0.0, "states_at_fermi_level_per_eV_per_atom": 1.2, "unenhanced_sommerfeld_coefficient_mJ_per_K2_per_mol_of_atoms": 2.84, "density_g_per_cm3": 5.29, "volume_Å3_per_atom": 17.67, "magnetic_order": "ferrimagnetic", "kind_of_order_is_decided_in_this_method": false, "net_moment_μB_per_formula_unit": 1.13, "dimensions_of_bonding": 3, "is_polar": true, "nearest_neighbours_Å": {"Nb–Nb": 2.79, "Ti–Nb": 2.8, "Ti–Ti": 2.82}, "neighbours": {"Ti1, Ti3 and Ti5": "2 Nb at 2.82 to 2.83 Å and 12 Ti at 2.82 to 3.45 Å", "Ti2": "4 Nb (2 at 2.82 and 2 at 3.30 Å) and 10 Ti at 2.85 to 3.36 Å", "Ti4": "13 Ti at 2.85 to 3.39 Å and 1 Nb at 2.87 Å", "Ti6": "4 Nb (2 at 2.80, 1 at 3.24 and 1 at 3.31 Å) and 10 Ti at 2.84 to 3.45 Å", "Ti7": "11 Ti at 2.82 to 3.39 Å and 3 Nb (1 at 2.84, 1 at 3.16 and 1 at 3.39 Å)", "Nb1": "2 Nb at 2.79 Å and 12 Ti (6 at 2.84 to 2.87 and 6 at 3.24 to 3.31 Å)", "Nb2": "3 Nb (1 at 2.79, 1 at 3.29 and 1 at 3.31 Å) and 11 Ti at 2.80 to 3.39 Å"}, "lowest_mixture_of_other_formulas": [{"formula": "Ti", "share_of_atoms": 0.812}, {"formula": "Nb", "share_of_atoms": 0.188}], "energy_above_that_mixture_meV_per_atom": 65}, "structure": {"cell": {"a": 6.601, "b": 9.208, "c": 9.301}, "sites": [["Ti", "2a", 0, 0, -0.001], ["Ti", "2a", 0, 0, 0.4921], ["Ti", "2b", 0.5, 0, 0], ["Ti", "4c", 0.2545, 0, 0.7429], ["Ti", "4d", 0, 0.2522, 0.7274], ["Ti", "4e", 0.5, 0.2546, 0.7274], ["Ti", "8f", 0.2515, 0.2483, 0.9768], ["Nb", "2b", 0.5, 0, 0.4876], ["Nb", "4c", 0.2506, 0, 0.246]], "relaxed_in": "r²SCAN", "before_relaxation": {"source": "a calculated one from the Alexandria database", "space_group": "Amm2", "cell": {"a": 6.568, "b": 8.883, "c": 9.564}, "sites": [["Ti", "2a", 0, 0, 0], ["Ti", "2a", 0, 0, 0.4961], ["Ti", "2b", 0.5, 0, 0.0006], ["Ti", "4c", 0.2501, 0, 0.7469], ["Ti", "4d", 0, 0.2496, 0.6969], ["Ti", "4e", 0.5, 0.2498, 0.6965], ["Ti", "8f", 0.2497, 0.2475, 0.9459], ["Nb", "2b", 0.5, 0, 0.4911], ["Nb", "4c", 0.2495, 0, 0.2435]]}}, "notes_on_the_results": {"notes": ["DFT reaches this structure both by itself and after a learned potential has taken the relaxation's first steps. No distortion of lower symmetry was looked for, except any that an order of spins or orbitals brings, so the crystal may be unstable against one.", "The magnetic order is undecided, since the lowest states are too close to rank with confidence.", "In its magnetic order, a distortion strains the crystal by up to 0.4% and shifts atoms by up to 0.03 Å, which is averaged out in the structure that is given."]}, "run_times": {"relaxation_and_ground_state": ["The learned potential PET-MAD, first guess at the structure, which DFT may not use (16 atoms): 13 s on 4 vCPUs (Intel Xeon).", "r²SCAN single point, 3 runs (16 atoms): from 22 s (120 k-points, light settings) to 44 s (32 k-points, spin-polarised) on 4 vCPUs, summing to 1.7 min.", "r²SCAN single point, 51 runs (16 atoms): from 17 s (128 k-points, spin-polarised, light settings) to 87 s (320 k-points, spin-polarised) on 16 vCPUs (AMD EPYC), summing to 31 min.", "r²SCAN relaxation, 11 runs (16 atoms): from 16 s (48 k-points, 6 steps) to 3.5 min (144 k-points, spin-polarised, 13 steps) on 16 vCPUs, summing to 16 min.", "r²SCAN single point, 3 runs (16 atoms, 32 k-points, spin-polarised): 3.0 to 12 min each on 4 vCPUs (AMD EPYC), summing to 24 min.", "r²SCAN single point, 3 runs (16 atoms, 128 k-points, spin-polarised, light settings): 3.1 to 4.8 min each on 16 vCPUs (AMD EPYC), summing to 12 min.", "r²SCAN single point with band energies (16 atoms, 320 k-points, bands at 216 k-points, spin-polarised): 2.0 min on 16 vCPUs (AMD EPYC).", "Together these used 18 vCPU-hours."]}}